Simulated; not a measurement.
{"formula": "AuIr5S8", "space_group": "F-43m", "property": "electric field gradients and quadrupole couplings", "method": {"name": "r²SCAN", "program": "dft", "known_error": "These runs use the DFT code's usual PAW data, as the ground state did."}, "notes": ["The gradients are for atoms at rest. Vzz is the tensor's principal value of largest size. A coupling is the size of eQVzz/h, for the isotope's tabulated quadrupole moment Q (Stone, IAEA, INDC(NDS)-0833, 2021). A site's number counts its element's sites in the structure's order.", "Spin–orbit coupling is left out, which can move the gradients at and beside Au and Ir. In our tests it moved some heavy elements' by next to nothing, and Bi's in Bi₂Se₃ by over half.", "The gradients are those of the magnetic state, whose order, uneven filling of the orbitals or slight distortion can give a site a gradient or an asymmetry that the structure's symmetry forbids. Where it makes a site's atoms differ, the largest is given. An NQR line leaves out the hyperfine field of that order, which would split it.", "The gradient at Ir depends on how its open d shell is filled, which spin–orbit coupling, left out here, can change. In our tests on four salts of Fe with nearly degenerate d orbitals, the splittings were mostly 1.6 to 3 times too large.", "The remaining notes are on the crystal's structure and ground state.", "The magnetic orders were compared without spin–orbit coupling, which is strong on Ir, and can change which is lowest.", "r²SCAN can give a metal moments that are too large, or that the real one lacks, and can choose the wrong order."], "caution": "Some of these results are doubtful; see the notes after them.", "structure": {"cell": {"a": 9.966}, "sites": [["Au", "4a", 0, 0, 0], ["Ir", "4c", 0.25, 0.25, 0.25], ["Ir", "16e", 0.6259, 0.6259, 0.6259], ["S", "16e", 0.3852, 0.3852, 0.3852], ["S", "16e", 0.8602, 0.8602, 0.8602]], "relaxed_in": "r²SCAN", "starting_structure": "a guess, made by putting other elements into a known structure and scaling its cell"}, "values": {"sites": {"Au": {"Vzz_1e21_V_per_m2": 0.0}, "Ir1": {"Vzz_1e21_V_per_m2": 0.0}, "Ir2": {"Vzz_1e21_V_per_m2": -9.55, "asymmetry": 0.0, "Vzz_axis": "along ⟨111⟩", "isotope": "191Ir", "quadrupole_coupling_size_MHz": 188, "highest_NQR_line_MHz": 94.2}, "S1": {"Vzz_1e21_V_per_m2": 3.98, "asymmetry": 0.0, "isotope": "33S", "quadrupole_coupling_size_MHz": 6.68, "highest_NQR_line_MHz": 3.34}, "S2": {"Vzz_1e21_V_per_m2": -0.05, "asymmetry": 0.0, "isotope": "33S", "quadrupole_coupling_size_MHz": 0.078, "highest_NQR_line_MHz": 0.039}}}, "ground_state": {"method": "r²SCAN", "program": "dft", "energy_above_hull_meV_per_atom": 135, "magnetic_order": "ferromagnetic", "kind_of_order_is_decided_in_this_method": false}, "notes_on_the_results": {"notes": ["By Löwdin's projections in the DFT code, Ir2's d orbitals hold 7.85 electrons, and dxy + dx²−y² − (dxz + dyz)/2 − dz² is −0.03, with z along the axis of Vzz. These counts move charge from anions to cations, so they compare only between sites with like neighbours, and to about 0.03 electron. A positive imbalance makes Vzz more positive, but uneven p orbitals, which aren't counted, often outweigh it.", "The gradient at Ir2 is less sure than the known error says.", "At S1 and S2, a coarser mesh of k-points may change the gradient by up to a quarter, or by 0.04 × 10²¹ V/m² where it is small.", "The remaining notes are on the crystal's structure and ground state.", "The magnetic order is undecided, since the lowest states are too close to rank with confidence.", "The Ir ions lie on a symmetry axis and, by a rough count from the net moment, may have their d level partly filled. Uniform strains that split it led to no clearly lower state, but no run started from a Jahn–Teller distortion that alternates from ion to ion. So r²SCAN could have missed a gap that needs such a distortion, or an order of the orbitals or charges."]}, "run_times": {"this_property": ["r²SCAN single point with electric field gradients (14 atoms, 9×9×9 k-mesh, spin-polarised): 3.3 min on 4 vCPUs (Intel Xeon).", "r²SCAN single point with electric field gradients on a coarser k-mesh as a check (14 atoms, 7×7×7 k-mesh, spin-polarised): 2.1 min on 4 vCPUs (Intel Xeon).", "r²SCAN single point (14 atoms, 7×7×7 k-mesh, spin-polarised): 80 s on 4 vCPUs (AMD EPYC).", "Together these used 27 vCPU-minutes."]}}